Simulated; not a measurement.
{"formula": "Li2Ag4P6O18·2H2O", "space_group": "P-1", "property": "refractive index and optical absorption", "method": {"name": "r²SCAN by independent particles, moved to HSE06's gap, without excitons, local fields, phonons or spin–orbit coupling", "program": "dft", "known_error": "In our tests on 54 crystals with direct gaps over 1.2 eV, it missed the refractive index measured below the gap by 3% on average, while Abbe numbers were about a quarter too high, and absorption near the edge was often only half the measured."}, "notes": ["The remaining notes are on the crystal's structure and ground state.", "r²SCAN puts Cu's and Ag's filled d levels too high, so such a compound's gap is typically 0.8 to 1.5 eV too narrow, and can close."], "structure": {"cell": {"a": 7.591, "b": 7.606, "c": 8.398, "alpha": 72.83, "beta": 74.16, "gamma": 71.95}, "sites": [["Li", "2i", 0.0925, 0.2916, 0.334], ["Ag", "2i", 0.3459, 0.5638, 0.4027], ["Ag", "2i", 0.419, 0.3012, 0.9851], ["H", "2i", 0.2259, 0.0144, 0.1746], ["H", "2i", 0.3783, 0.9953, 0.2673], ["P", "2i", 0.0999, 0.7131, 0.0938], ["P", "2i", 0.2607, 0.7581, 0.7319], ["P", "2i", 0.2635, 0.1731, 0.6726], ["O", "2i", 0.0969, 0.789, 0.8941], ["O", "2i", 0.1121, 0.1709, 0.8475], ["O", "2i", 0.1192, 0.505, 0.1467], ["O", "2i", 0.17, 0.7319, 0.6066], ["O", "2i", 0.1755, 0.2966, 0.5267], ["O", "2i", 0.237, 0.7899, 0.1356], ["O", "2i", 0.2749, 0.0919, 0.2183], ["O", "2i", 0.3196, 0.955, 0.6623], ["O", "2i", 0.43, 0.6105, 0.7867], ["O", "2i", 0.4351, 0.2085, 0.6994]], "relaxed_in": "r²SCAN", "starting_structure": "a calculated one from the Materials Project"}, "values": {"refractive_index_at_long_wavelengths": 1.63, "electronic_permittivity": 2.67, "refractive_index_at_589_nm": 1.65, "refractive_index_at_589_nm_by_polarisation": {"at 47° from c": 1.63, "at 4° from b": 1.65, "at 36° from a": 1.67}, "birefringence_at_long_wavelengths": 0.036, "birefringence_at_589_nm": 0.037, "abbe_number": 63, "onset_of_direct_absorption_at_1_per_μm_eV": 5.29, "onset_above_band_gap_eV": 0.98, "onset_of_direct_absorption_at_10_per_μm_eV": 7.45, "direct_absorption_at_589_nm_per_μm": 0, "efficiency_of_an_ideal_solar_cell_0.5_μm_thick_by_direct_absorption_percent": 0.0}, "ground_state": {"method": "r²SCAN", "program": "dft", "energy_above_hull_meV_per_atom": 15, "magnetic_order": "none"}, "notes_on_the_results": {"notes": ["Every transition is moved up by 1.38 eV, which makes the least direct gap 4.35 eV, as in HSE06. The band gap in HSE06 is 4.31 eV, and without phonons nothing is absorbed between the two.", "The transition across r²SCAN's least direct gap, at Γ, is forbidden or nearly so: its Kane energy 2|p|²/m is under 0.01 eV. The first transition at that point whose mean Kane energy is 1 eV or more lies 2.93 eV higher.", "Direct absorption that is under 1 per μm, but can still matter in a thick piece, begins at the least direct gap of 4.35 eV.", "Some polarisation reaches 1 per μm at 5.04 eV, and at 5.77 eV all of them do, a spread of 0.73 eV. The first polarisation lies at 37° from a and the last at 53° from a, 88° apart.", "The onsets share the error of HSE06's gap. In our tests on crystals other than halides to which it gave 4 to 6 eV, HSE06 missed 14 measured band gaps by 0.4 eV on average, nearly always too narrow, and 28 edges of absorption by as much, either way."]}, "run_times": {"this_property": ["HSE06 single point with band energies (36 atoms, 3×3×3 k-mesh, bands at 8 k-points): 40 s on 32 vCPUs (AMD EPYC).", "r²SCAN single point with independent-particle optics, 2 runs (36 atoms, 48 k-points): 21 s (1 k-point for the optics, 54 empty bands) and 8.4 min (98 empty bands) on 16 vCPUs (AMD EPYC).", "Together these used 2.7 vCPU-hours."]}}